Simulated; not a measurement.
{"formula": "WO3", "space_group": "P2_1/c", "property": "point defect", "of": {"defect": "interstitial H"}, "method": {"name": "r²SCAN supercell at one k-point, searched from several starting structures in PBEsol, corrected for its size, and set against HSE06's band edges, with the energies of the states that are stable or nearly so from a larger supercell of 160 atoms", "program": "VASP 6.6.1, with our DFT code for the band edges and the permittivity, and pydefect 0.10.1 for the correction", "known_error": "Hydrogen's levels were 0.07 eV from measured ones on average in eight semiconductors, though in wide gaps it came out deep where a shallow state is also seen; formation energies were 0.5 eV off for Schottky and Frenkel pairs, nearly all in halides, and a like calculation of neutral oxygen vacancies was 0.8 eV off; those tests had no larger supercell."}, "notes": ["Charges from +1 to −1 were calculated, in a supercell of 64 atoms whose images lie 10.4 Å apart. There, at one mean-value k-point, away from Γ, VASP relaxed 20 defect structures with PBEsol, and then, with r²SCAN, the best at each charge that the defect held. A relaxation stops, often at its first step in the second functional, once it is predicted to gain under 4 meV more in the first or 8 meV in the second, and that gain is counted. One that runs out of steps may have up to 50 meV left. The size correction (after Kumagai and Oba) uses a static permittivity of 10 to 60 by axis.", "Only its likeliest places were calculated, so a lower one may have been missed. Only the nearest neighbours are listed, so longer bonds may be left out. In such a compound of W, HSE06's gap may be too wide as well as too narrow, and the levels' depths err with it. The edges' error also passes into the formation energies of charged states, and of those with a shallow or localised carrier.", "The remaining notes are on the crystal's structure and ground state.", "The gap in r²SCAN is typically 20 to 30% too narrow, by our tests."], "caution": "Some of these results are doubtful; see the notes after them.", "values": {"host_band_gap_eV": 3.09, "stable_charges": [1, 0], "transition_levels": [{"charges": "+1/0", "above_valence_band_eV": 3.07, "below_conduction_band_eV": 0.02, "kind": "shallow donor"}], "formation_energy_with_fermi_level_at_valence_band_top_eV": {"+1": -2.52, "0": 0.56}, "formation_energy_with_fermi_level_in_mid_gap_eV": -0.97, "growth_for_these_energies": {"favours_the_defect": "most", "chemical_potentials_from_elements_at_0_K_eV": {"H": -0.71}, "in_equilibrium_with": ["H₂ gas at 1000 K and 1 bar"]}}, "structure": {"cell": {"a": 5.285, "b": 5.193, "c": 7.742, "beta": 91.37}, "sites": [["W", "4e", 0.2458, 0.2351, 0.2139], ["O", "4e", 0.0395, 0.5372, 0.2827], ["O", "4e", 0.2482, 0.1849, 0.4941], ["O", "4e", 0.4687, 0.5315, 0.7173]], "relaxed_in": "r²SCAN", "starting_structure": "a calculated one from the Materials Project"}, "ground_state": {"method": "r²SCAN", "program": "our DFT code", "energy_above_hull_meV_per_atom": 0, "magnetic_order": "none"}, "notes_on_the_results": {"notes": ["Aligned by the mean electrostatic potential, HSE06's valence-band top lies 0.68 eV below r²SCAN's, and its conduction-band bottom 0.28 eV above r²SCAN's, whose gap is 2.12 eV with the supercell's settings. These values leave out spin–orbit coupling, which narrows the ground state's gap by 0.02 eV. Unless it is said below, a deep level stays put while those edges move, so its depth changes by that edge's shift.", "With r²SCAN, VASP also relaxed the states that are stable or nearly so in a larger supercell, of 160 atoms whose images lie 13.9 Å apart, and corrected them likewise. That changed their energies by −0.02 eV at +1. The results include those changes, while the structures and any other state's energy are the first cell's. Counting from the valence-band top, the first cell alone gave (+1/0) shallow, about 0.016 eV from the conduction-band bottom by a hydrogen-like model.", "The level (+1/0) is shallow: no deeper state of its electron was found by a search that began in PBEsol, and a hydrogen-like model with a calculated band mass of 0.94 free-electron masses binds it by roughly 0.016 eV.", "At a charge of +1, it has 1 O at 1.00 Å.", "With the Fermi level at the valence-band top, the formation energy is 5.59 eV at a charge of −1. By these runs that charge is never stable, and in a larger cell the defect may not keep it.", "H₂ is taken as no richer than at 1000 K and 1 bar, and all else is at 0 K. Steam and hydrogen's other gaseous compounds are counted only as solids at 0 K, so in a crystal that hydrogen reduces easily the true formation energy is higher. With the Fermi level less than 2.52 eV above the valence-band top its energy is below zero, so it would form until it had pushed the Fermi level back."]}, "run_times": {"this_property": ["Our DFT code, r²SCAN single point (16 atoms, 48 k-points): 5 s on 4 vCPUs (AMD EPYC).", "Our DFT code, HSE06 single point with band energies (16 atoms, 48 k-points, bands at 4 k-points): 72 s on 16 vCPUs (Intel Xeon).", "Our DFT code, r²SCAN single point with band energies (16 atoms, 96 k-points, bands at 4 k-points): 7 s on 4 vCPUs (AMD EPYC).", "Our DFT code, r²SCAN DFPT Γ-point phonons, permittivity and Born charges with their ground state (16 atoms, 72 k-points, further k-points of its own for the field's response): 84 s on 16 vCPUs (Intel Xeon).", "pydefect, finite-size charge corrections, 24 runs: 2 to 3 s each on 4 vCPUs (AMD EPYC), summing to 49 s.", "Its runs, timed or not, include those on the perfect crystal, and any on an element, but not those behind its hull of competing phases."]}}